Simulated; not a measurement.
{"material": "ZrO2 with uncompensated vacancies on 1.56% of the O sites, as a (001) film at 0% biaxial strain", "wanted": "its permittivity, stiffness and piezoelectric constants", "series": ["ZrO2 with n uncompensated anion vacancies, in a cell of 32 formula units, as a (001) film at 0% strain: the number n changes", "Fluorite oxides with 1 uncompensated anion vacancy, in a cell of 32 formula units, as a (001) film at 0% strain: the host changes", "ZrO2 with 1 uncompensated anion vacancy, in a cell of 32 formula units, as a (001) film: the strain changes"], "method": "Plane-wave PAW DFT in our DFT code, at 0 K, in a neutral periodic cell of 32 formula units, Zr32O63, with a smooth cutoff centred at 570 eV (510 in HSE06). Structures were searched with the learned potential PET-MAD, and relaxed on the forces of r²SCAN+rVV10. Vacancies and guest anions are on the lowest sites that a search of each stress-free phase found. The search for the tetragonal phase leans against forms in which Hf and Zr lose their eighth bond, so such a form can lie lower. The film is a bulk cell with no surfaces, whose plane is held at this strain from the same composition's stress-free polar phase (positive is tensile). It can stretch and shear out of that plane. The other phases are clamped to that plane, each in the lowest of the orientations that fit it best. One that wasn't found may last in an orientation that fits less well. Values in r²SCAN, PBEsol and LDA are each relaxed again in that functional, on its own lattice. Gaps are between the last filled and the first empty level on four k-points that include Γ, after a search for lower electronic states, and HSE06's are on the r²SCAN+rVV10 structures. Optical permittivities and Born charges are by perturbation theory, on k-points that our DFT code refines. The ions' harmonic response, the stiffness and the Berry phases are by finite differences on the k-point (¼, ¼, ¼).", "definitions": "Permittivities are relative and at fixed strain, stiffnesses are at fixed field, and piezoelectric constants are the proper ones. All are those of one domain, with no part from moving walls, hopping defects or a change of phase. Axes 1, 2 and 3 are x, y and z, which lie along or near each cell's a, b and c. In the polar phase a is the long axis, and c points along the polarisation as counted from the fluorite structure. The tetragonal phase has a cell like the fluorite's, and its fourfold axis is that of its largest shift, which is usually a. d33f is along the normal of the film, with the plane across it clamped. A mean is a third of the trace. Stiffnesses are the slopes of the stress in the strained state, and C13 is that of σ3. The effective polar frequency is that at which one vibration with all the Born charges' strength would give the ions' part of the permittivity. The shifts are means along axis 3, for a field or a strain along it, and linearity is tested only there. Coordinations are Hoppe's effective ones.", "known_errors": ["Mean errors of r²SCAN+rVV10 against measurements at room temperature, with marks that were set beforehand: monoclinic and polar fluorites' static permittivity, 17% on 4 values (mark 25%); bulk yttria-stabilised zirconia's static permittivity, 21% on 4 values (mark 20%) and 44% on 1 change with doping, which misses; doped tetragonal and cubic films' static permittivity, 41% on 6 values (mark 25%), which misses; yttria-stabilised zirconia's optical permittivity, 9% on 1 value (mark 10%).", "For HfO2 and its alloys alone, the sizes were off by these amounts: static permittivity −31 to +145% (8 values).", "For ZrO2 and its alloys alone, the sizes were off by these amounts: static permittivity −11 to +27% (6 values); optical permittivity +9% (1 value).", "Laboratories differ by up to about half on these permittivities. Stiffnesses, piezoelectric constants, strained films and uncompensated vacancies weren't checked against measurements.", "Against denser k-meshes, in one or two doped cells, the semilocal permittivities, stiffnesses and e33 moved by 0.2% at most, and the shears' e by under 2%, but the one k-point splits tetragonal HfO2's two equal principal values by up to 6%.", "In 16 polar cells VASP, along our DFT code's patterns of shifts, differed on average by 2.9% in the ions' part of ε33, 3.7% in e33 and 0.6% in C33.", "In 3 doped hafnias, the standard deviation between two or three quasi-random arrangements was 0 to 2% in the monoclinic phase's mean static permittivity, 1 to 5% in the polar one's, 18 to 39% in the tetragonal one's and 7 to 43% in e33.", "In 5 doped zirconias, the standard deviation between two or three quasi-random arrangements was 0 to 1% in the monoclinic phase's mean static permittivity, 1 to 10% in the polar one's, 2 to 7% in the tetragonal one's and 3 to 32% in e33."], "phases": {"polar orthorhombic (Pca2₁)": {"mean_static_permittivity": {"r²SCAN+rVV10": 25.0, "r²SCAN": 25.8, "PBEsol": 26.3, "LDA": 24.5}, "static_permittivity_normal_to_the_film": {"r²SCAN+rVV10": 26.8, "r²SCAN": 27.6, "PBEsol": 27.4, "LDA": 25.5}, "static_permittivity_11_22_33": {"r²SCAN+rVV10": [21.6, 26.8, 26.8], "r²SCAN": [22.0, 27.8, 27.6], "PBEsol": [22.8, 28.7, 27.4], "LDA": [21.5, 26.6, 25.5]}, "mean_optical_permittivity": {"r²SCAN+rVV10": 5.28, "r²SCAN": 5.25, "PBEsol": 5.79, "LDA": 5.78}, "e33_C_per_m2": {"r²SCAN+rVV10": -1.85, "r²SCAN": -1.65, "PBEsol": -1.74, "LDA": -1.99}, "e31_C_per_m2": {"r²SCAN+rVV10": -1.58, "r²SCAN": -1.82, "PBEsol": -1.46, "LDA": -1.14}, "e32_C_per_m2": {"r²SCAN+rVV10": -1.89, "r²SCAN": -1.87, "PBEsol": -1.77, "LDA": -1.7}, "e15_C_per_m2": {"r²SCAN+rVV10": -0.24, "r²SCAN": -0.28, "PBEsol": -0.24, "LDA": -0.17}, "e24_C_per_m2": {"r²SCAN+rVV10": 0.72, "r²SCAN": 0.73, "PBEsol": 0.77, "LDA": 0.76}, "d33f_pm_per_V": {"r²SCAN+rVV10": -5.21, "r²SCAN": -4.55, "PBEsol": -5.06, "LDA": -5.68}, "C11_C22_C33_GPa": {"r²SCAN+rVV10": [375, 380, 356], "r²SCAN": [355, 380, 363], "PBEsol": [365, 367, 345], "LDA": [399, 384, 350]}, "C23_C13_C12_GPa": {"r²SCAN+rVV10": [121, 110, 148], "r²SCAN": [122, 103, 138], "PBEsol": [121, 112, 147], "LDA": [128, 127, 167]}, "C44_C55_C66_GPa": {"r²SCAN+rVV10": [87, 90, 127], "r²SCAN": [86, 84, 122], "PBEsol": [81, 85, 121], "LDA": [86, 94, 131]}, "gap_eV": {"r²SCAN+rVV10": 1.69, "r²SCAN": 1.67, "PBEsol": 1.35, "LDA": 1.32, "HSE06": 2.32}, "lattice_constants_A": {"r²SCAN+rVV10": [5.27, 5.061, 5.074], "r²SCAN": [5.284, 5.073, 5.089], "PBEsol": [5.255, 5.051, 5.061], "LDA": [5.213, 5.016, 5.02]}, "what_explains_them_in_r²SCAN+rVV10": {"volume_per_cation_site_A3": 33.84, "density_g_per_cm3": 6.023, "by_element": {"Zr": {"coordination": 6.6, "bond_A": 2.145, "bader_charge_e": 2.65, "mean_born_charge_e": 5.34, "shift_against_O_pm_per_MV_per_cm": 0.88, "shift_against_O_pm_per_percent_of_strain": -1.32}, "O": {"coordination": 3.4, "bond_A": 2.144, "bader_charge_e": -1.35, "mean_born_charge_e": -2.71}}, "mean_stress_in_the_plane_GPa": 0.0, "anions'_mean_polar_shift_A": 0.297, "vacancies'_and_guest_anions'_sites": [{"what": "anion vacancy", "bonded_sites": ["Zr", "Zr", "Zr", "Zr"]}], "effective_polar_frequency_per_cm": 309, "ions'_part_of_the_permittivity_33": {"linear": 21.6, "between fields of ±1 MV/cm": 21.6}, "with_the_ions_clamped": {"e33_C_per_m2": 0.67, "C33_GPa": 413}, "ions'_part_of_e33_C_per_m2": {"linear": -2.52, "between strains of ±0.5%": -2.52}}}, "tetragonal (P4₂/nmc)": {"orientation": "It has its fourfold axis in the film's plane.", "mean_static_permittivity": {"r²SCAN+rVV10": 51.9, "r²SCAN": 59.0, "PBEsol": 57.5, "LDA": 46.1}, "static_permittivity_normal_to_the_film": {"r²SCAN+rVV10": 69.4, "r²SCAN": 80.3, "PBEsol": 77.1, "LDA": 59.4}, "static_permittivity's_principal_values": {"r²SCAN+rVV10": [18.0, 67.9, 69.8], "r²SCAN": [17.9, 77.7, 81.4], "PBEsol": [19.2, 75.5, 77.9], "LDA": [19.6, 59.0, 59.8]}, "mean_optical_permittivity": {"r²SCAN+rVV10": 5.27, "r²SCAN": 5.24, "PBEsol": 5.78, "LDA": 5.8}, "gap_eV": {"r²SCAN+rVV10": 1.62, "r²SCAN": 1.63, "PBEsol": 1.27, "LDA": 1.16, "HSE06": 2.27}, "lattice_constants_A": {"r²SCAN+rVV10": [5.27, 5.061, 5.074], "r²SCAN": [5.284, 5.073, 5.087], "PBEsol": [5.255, 5.051, 5.06], "LDA": [5.213, 5.016, 5.017]}, "share_of_Hf_and_Zr_with_eight_bonds_of_those_that_vacancies_allow": {"r²SCAN+rVV10": 1.0, "r²SCAN": 1.0, "PBEsol": 1.0, "LDA": 1.0}, "what_explains_them_in_r²SCAN+rVV10": {"volume_per_cation_site_A3": 33.84, "density_g_per_cm3": 6.022, "by_element": {"Zr": {"coordination": 6.3, "bond_A": 2.148, "bader_charge_e": 2.66, "mean_born_charge_e": 5.39, "shift_against_O_pm_per_MV_per_cm": 2.61}, "O": {"coordination": 3.2, "bond_A": 2.148, "bader_charge_e": -1.35, "mean_born_charge_e": -2.74}}, "mean_stress_in_the_plane_GPa": 1.5, "anions'_mean_tetragonal_shift_along_a_b_c_A": [0.29, 0.0, 0.0], "vacancies'_and_guest_anions'_sites": [{"what": "anion vacancy", "bonded_sites": ["Zr", "Zr", "Zr", "Zr"]}], "effective_polar_frequency_per_cm": 202, "ions'_part_of_the_permittivity_33": {"linear": 63.9, "between fields of ±1 MV/cm": 63.6}}}, "monoclinic (P2₁/c)": {"orientation": "It has its long axis (when stress-free) along the film's normal and its twofold axis in the film's plane.", "mean_static_permittivity": {"r²SCAN+rVV10": 19.9, "r²SCAN": 20.2, "PBEsol": 20.7, "LDA": 19.6}, "static_permittivity_normal_to_the_film": {"r²SCAN+rVV10": 16.4, "r²SCAN": 16.7, "PBEsol": 16.9, "LDA": 16.0}, "static_permittivity's_principal_values": {"r²SCAN+rVV10": [16.1, 21.3, 22.4], "r²SCAN": [16.4, 21.8, 22.5], "PBEsol": [16.7, 22.1, 23.4], "LDA": [15.8, 20.8, 22.2]}, "mean_optical_permittivity": {"r²SCAN+rVV10": 5.11, "r²SCAN": 5.08, "PBEsol": 5.57, "LDA": 5.57}, "gap_eV": {"r²SCAN+rVV10": 1.56, "r²SCAN": 1.52, "PBEsol": 1.14, "LDA": 1.1, "HSE06": 2.19}, "lattice_constants_A": {"r²SCAN+rVV10": [5.27, 5.061, 5.265], "r²SCAN": [5.284, 5.073, 5.298], "PBEsol": [5.255, 5.051, 5.272], "LDA": [5.213, 5.016, 5.223]}, "what_explains_them_in_r²SCAN+rVV10": {"angles_deg": [98.6, 90.0, 90.0], "volume_per_cation_site_A3": 34.72, "density_g_per_cm3": 5.869, "by_element": {"Zr": {"coordination": 6.6, "bond_A": 2.14, "bader_charge_e": 2.64, "mean_born_charge_e": 5.26, "shift_against_O_pm_per_MV_per_cm": 0.46}, "O": {"coordination": 3.4, "bond_A": 2.14, "bader_charge_e": -1.34, "mean_born_charge_e": -2.67}}, "mean_stress_in_the_plane_GPa": -0.8, "vacancies'_and_guest_anions'_sites": [{"what": "anion vacancy", "bonded_sites": ["Zr", "Zr", "Zr", "Zr"]}], "effective_polar_frequency_per_cm": 352, "ions'_part_of_the_permittivity_33": {"linear": 11.5, "between fields of ±1 MV/cm": 11.5}}}}, "r²SCAN+rVV10_structure_of_the_polar_phase": {"cell_A": [[10.54, 0.0, 0.0], [0.0, 10.123, 0.0], [-0.006, 0.011, 10.148]], "fractional_positions": {"Zr": "0.9837 0.9925 0.9986; 0.9836 0.9910 0.5016; 0.0176 0.7561 0.7481; 0.0160 0.7586 0.2493; 0.9842 0.4913 0.0011; 0.9845 0.4904 0.4990; 0.0151 0.2579 0.7505; 0.0153 0.2579 0.2495; 0.7635 0.9912 0.7532; 0.7653 0.9923 0.2498; 0.7361 0.7601 0.9993; 0.7340 0.7586 0.5010; 0.7653 0.4919 0.7499; 0.7655 0.4917 0.2501; 0.7341 0.2595 0.0005; 0.7346 0.2578 0.5005; 0.4843 0.9917 0.0000; 0.4852 0.9913 0.5001; 0.5158 0.7588 0.7499; 0.5160 0.7587 0.2493; 0.4847 0.4922 0.0003; 0.4848 0.4912 0.4996; 0.5159 0.2591 0.7504; 0.5149 0.2587 0.2500; 0.2653 0.9916 0.7493; 0.2653 0.9912 0.2500; 0.2340 0.7583 0.0002; 0.2350 0.7586 0.4992; 0.2661 0.4907 0.7495; 0.2655 0.4916 0.2499; 0.2342 0.2590 0.0004; 0.2346 0.2583 0.4997", "O": "0.8823 0.8554 0.6313; 0.8665 0.8548 0.3741; 0.8838 0.8534 0.1163; 0.9324 0.5929 0.8221; 0.8166 0.5893 0.5679; 0.9345 0.5892 0.3174; 0.8155 0.5891 0.0683; 0.8668 0.3558 0.8743; 0.8840 0.3557 0.6248; 0.8663 0.3551 0.3745; 0.8833 0.3562 0.1248; 0.9333 0.0862 0.8170; 0.8165 0.0888 0.5657; 0.9351 0.0881 0.3174; 0.8160 0.0913 0.0700; 0.6178 0.8950 0.8744; 0.6327 0.8942 0.6238; 0.6164 0.8941 0.3741; 0.6341 0.8949 0.1243; 0.6878 0.6643 0.8151; 0.5660 0.6602 0.5683; 0.6839 0.6603 0.3187; 0.5655 0.6623 0.0658; 0.6168 0.3967 0.8745; 0.6339 0.3944 0.6245; 0.6161 0.3936 0.3744; 0.6332 0.3947 0.1247; 0.6841 0.1631 0.8190; 0.5659 0.1606 0.5687; 0.6840 0.1598 0.3182; 0.5654 0.1610 0.0681; 0.3652 0.8565 0.8743; 0.3838 0.8553 0.6242; 0.3666 0.8556 0.3741; 0.3837 0.8560 0.1241; 0.4355 0.5894 0.8175; 0.3158 0.5890 0.5674; 0.4344 0.5895 0.3176; 0.3162 0.5899 0.0682; 0.3665 0.3556 0.8743; 0.3840 0.3555 0.6240; 0.3661 0.3559 0.3743; 0.3834 0.3560 0.1245; 0.4343 0.0894 0.8179; 0.3161 0.0893 0.5686; 0.4341 0.0896 0.3186; 0.3159 0.0897 0.0683; 0.1110 0.8908 0.8744; 0.1343 0.8939 0.6239; 0.1161 0.8943 0.3745; 0.1338 0.8946 0.1243; 0.1859 0.6593 0.8182; 0.0658 0.6601 0.5662; 0.1840 0.6610 0.3174; 0.0669 0.6596 0.0693; 0.1160 0.3942 0.8741; 0.1336 0.3933 0.6245; 0.1164 0.3939 0.3742; 0.1338 0.3949 0.1247; 0.1831 0.1590 0.8191; 0.0662 0.1596 0.5686; 0.1844 0.1606 0.3178; 0.0650 0.1634 0.0668"}}, "run_times": ["one phase's search with PET-MAD, and its r²SCAN+rVV10 relaxations in our DFT code, 3 runs (96 atoms): 53 to 91 s each on 4 vCPUs (AMD EPYC).", "r²SCAN+rVV10 single points in our DFT code with a vacancy on each distinct site, and relaxations with steps from PET-MAD, 3 runs (95 atoms): 290 to 429 s each on 4 vCPUs (AMD EPYC).", "one phase's r²SCAN+rVV10 relaxations in our DFT code as a clamped film, with starts and steps from PET-MAD, 3 runs (95 atoms): 411 to 1,480 s each on 8 vCPUs (AMD EPYC, Intel Xeon).", "r²SCAN+rVV10 relaxations and responses to fields and strains, for 3 phases, in our DFT code (95 atoms): 5,582 s on 16 vCPUs (Intel Xeon).", "the phases relaxed again in r²SCAN, in our DFT code, with steps from PET-MAD (95 atoms): 265 s on 8 vCPUs (AMD EPYC).", "r²SCAN relaxations and responses to fields and strains, for 3 phases, in our DFT code (95 atoms): 91 s on one H100.", "the phases relaxed again in PBEsol, in our DFT code, with steps from PET-MAD (95 atoms): 181 s on 8 vCPUs (AMD EPYC).", "PBEsol relaxations and responses to fields and strains, for 3 phases, in our DFT code (95 atoms): 74 s on one H100.", "the phases relaxed again in LDA, in our DFT code, with steps from PET-MAD (95 atoms): 1,127 s on 8 vCPUs (Intel Xeon).", "LDA relaxations and responses to fields and strains, for 3 phases, in our DFT code (95 atoms): 66 s on one H100.", "HSE06 single points in our DFT code, with a search for lower electronic states (95 atoms): 1,354 s on 16 vCPUs (AMD EPYC)."]}